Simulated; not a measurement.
{"formula": "LiYbW2O8", "space_group": "P2/c", "property": "relaxed structure and ground state", "method": {"name": "PBE", "program": "dft", "in_general": "The crystal is relaxed with density functional theory in a plane-wave PAW code, using PBE, a GGA functional, with spin. DFT starts from a learned potential's guess (PET-MAD or PET-OMat) where that lies near the starting structure, and from the starting structure too where the guess goes far. A few collinear magnetic orders are tried wherever a moment survives, and the relaxation keeps the starting symmetry unless such an order lowers it. All this is at 0 K, for perfectly ordered crystals, without zero-point energy, spin–orbit coupling, a Hubbard U or long-range dispersion forces.", "caveats": ["The ground state's runs didn't search the filling of the open d or f shell, so a state of lower energy, perhaps with a gap, may have been missed."]}, "notes": ["Yb's 4f electrons are in the valence. Functionals often place such levels poorly, and we haven't tested PBE on them."], "values": {"volume_Å3_per_atom": 12.47, "density_g_per_cm3": 7.5, "formation_energy_eV_per_atom": -2.398, "band_gap_eV": 0.0, "magnetic_order": "ferromagnetic", "net_spin_moment_μB_per_formula_unit": 1.0, "largest_atomic_spin_moment_μB": 0.81}, "structure": {"cell": {"a": 5, "b": 6.014, "c": 10.968, "beta": 114.8}, "sites": [["Li", "2e", 0, 0.248, 0.25], ["Yb", "2f", 0.5, 0.8228, 0.25], ["W", "4g", 0.2654, 0.3238, 0.0165], ["O", "4g", 0.1568, 0.3943, 0.5974], ["O", "4g", 0.2271, 0.1315, 0.133], ["O", "4g", 0.2833, 0.1436, 0.8885], ["O", "4g", 0.3455, 0.4059, 0.3891]], "relaxed_in": "PBE", "starting_structure": "a calculated one from the Materials Project", "before_relaxation": {"space_group": "P2/c", "cell": {"a": 5.073, "b": 6.027, "c": 11.146, "beta": 114.66}, "sites": [["Li", "2e", 0, 0.2273, 0.25], ["Yb", "2f", 0.5, 0.8395, 0.25], ["W", "4g", 0.2564, 0.3289, 0.0113], ["O", "4g", 0.1605, 0.3855, 0.5946], ["O", "4g", 0.2283, 0.1484, 0.1357], ["O", "4g", 0.2799, 0.1316, 0.8921], ["O", "4g", 0.3359, 0.4095, 0.3931]]}}, "notes_on_the_results": {"notes": ["Relaxed LiYbW₂O₈: space group P2/c, 24 atoms in the primitive cell, 12.47 Å³ per atom, 7.50 g/cm³", "Neighbours: Li has 6 O (2 at 2.00, 2 at 2.16 and 2 at 2.84 Å) [2 more O at 3.02 Å]. Yb has 6 O (2 at 2.21, 2 at 2.25 and 2 at 2.34 Å) [YbO₆ octahedron, angles 75 to 109°]. W has 6 O at 1.79 to 2.29 Å [WO₆ octahedron, uneven bonds, angles 72 to 103°]. O1 has 2 W at 2.00 and 2.09 Å and 1 Yb at 2.25 Å. O2 has 1 W at 1.79 Å, 1 Li at 2.16 Å and 1 Yb at 2.34 Å. O3 has 1 W at 1.81 Å, 1 Yb at 2.21 Å and 1 Li at 2.84 Å. O4 has 2 W at 1.85 and 2.29 Å and 1 Li at 2.00 Å. The shortest W–W distance is 3.29 Å, Li–W 3.37 Å, Li–Yb 3.58 Å and Yb–W 3.68 Å.", "DFT ends in this structure both from the starting structure and from a learned potential's guess.", "Formation energy: −2.398 eV per atom, from bcc Li (space group Im-3m), fcc Yb (space group Fm-3m), bcc W (space group Im-3m) and O₂ molecules.", "Magnetism: ferromagnetic, with a net moment of 1.00 μB per formula unit (μ₀M = 0.078 T). The moments within atomic spheres, whose radii are about 0.4 of each atom's shortest bond and so grow with it, are Yb 0.81, O3 0.04 μB.", "This is the lowest state found from 14 collinear starts. On the structure relaxed from parallel spins, rougher runs with fewer k-points give the states these energies in meV per Yb, by the share of Yb–Yb pairs that are opposed: parallel, 0; all at 5.00 Å, none at 5.88 Å and all at 6.01 Å, +1.9; all at 5.00 Å, half at 5.88 Å and none at 6.01 Å, +5.0; none at 5.00 Å, all at 5.88 Å and all at 6.01 Å, +7.2. With the full k-points, and relaxed only where that promised a gain, the best other state lies 10.8 meV per Yb higher. The list leaves out further states, from +7.5 up.", "Band gap (PBE): none, or under 0.05 eV. Its Fermi level lies about 0.1 eV below a gap of about 3.2 eV, with 2 holes between them for every 24 atoms. The density of states at the Fermi level, averaged over about 0.1 eV, is 0.74 per eV per atom. Its spin polarisation is 100%, in favour of the minority spin. It is a half-metal: the majority spin has a gap of 3.59 eV, with the Fermi level 0.32 eV above the gap's lower edge."]}, "run_times": {"this_calculation": ["The learned potential PET-MAD, first guess at the structure, which DFT may not use (24 atoms): 14 s on 4 vCPUs (Intel Xeon).", "PBE single point, 3 runs (24 atoms): from 19 s (72 k-points, light settings) to 52 s (36 k-points, spin-polarised) on 4 vCPUs, summing to 1.9 min.", "PBE single point, 19 runs (spin-polarised): from 14 s (24 atoms, 72 k-points, light settings) to 90 s (48 atoms, 160 k-points) on 16 vCPUs, summing to 13 min.", "PBE relaxation, 2 runs (24 atoms, spin-polarised): 67 s (48 k-points, 9 steps) and 6.0 min (120 k-points, 7 steps) on 16 vCPUs.", "PBE single point with band energies, 3 runs (24 atoms, 320 k-points, spin-polarised): from 59 s (bands at 41 k-points) to 99 s (bands at 240 k-points) on 16 vCPUs (AMD EPYC), summing to 3.7 min.", "Together these used 6.5 vCPU-hours."]}}